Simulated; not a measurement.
{"formula": "Tl2InSe3", "space_group": "C2/c", "property": "plasma frequency and Fermi velocity", "method": {"name": "r²SCAN+rVV10", "program": "The DFT code and BoltzTraP2 26.3.1", "known_error": "In our tests on 28 metals, its plasma frequencies missed the measured ones by 13% in the median and were mostly too high, most of all in the magnets Fe and FeSn, at 1.7 and 2.6 times the measured."}, "notes": ["BoltzTraP2 interpolated the bands from 3775 irreducible k-points. The sums over the Fermi surface are at 300 K, without spin–orbit coupling. The plasma frequency is Drude's, unscreened. All electrons are taken to have one mean free path λ, which isn't calculated. Correlations that make electrons heavier are left out."], "values": {"plasma_frequency_eV": 2.94, "rms_fermi_velocity_1e5_m_per_s": 5.37, "resistivity_times_mean_free_path_1e-16_ohm_m2": 32.3, "lowest_plasma_frequency_eV": 1.42, "highest_plasma_frequency_eV": 3.82, "resistivity_times_mean_free_path_along_best_axis_1e-16_ohm_m2": 19.9, "resistivity_times_mean_free_path_along_worst_axis_1e-16_ohm_m2": 126}, "structure": {"cell": {"a": 13.458, "b": 6.37, "c": 7.99, "beta": 107.27}, "sites": [["Tl", "8f", 0.1722, 0.0033, 0.0857], ["In", "4e", 0, 0.4309, 0.25], ["Se", "4e", 0, 0.0105, 0.25], ["Se", "8f", 0.1406, 0.5003, 0.0706]], "relaxed_in": "r²SCAN+rVV10", "starting_structure": "a calculated one from the Alexandria database"}, "ground_state": {"method": "r²SCAN+rVV10", "program": "dft", "energy_above_hull_meV_per_atom": 65, "magnetic_order": "none"}, "notes_on_the_results": {"notes": ["The plasma frequency is 3.82 eV at 4° from the normal to the bc plane, 3.06 at 4° from c and 1.42 along b, with a root mean square of 2.94. On their own k-mesh, these sums have 0.31 states per eV and atom at the Fermi level.", "The resistivity times λ is 19.9 × 10⁻¹⁶ Ω m² at 5° from the normal to the bc plane, 29.0 at 5° from c and 126 along b, with a harmonic mean of 32.3."]}, "run_times": {"this_property": ["r²SCAN+rVV10 single point with band energies, 10 runs (12 atoms, 135 k-points): from 17 s (bands at 320 k-points) to 2.5 min (bands at 1,888 k-points) on 16 vCPUs, summing to 9.2 min.", "BoltzTraP2, band interpolation and Boltzmann transport, 4 runs (12 atoms, 4 bands): from 2 s (72 irreducible k-points) to 8 s (1,326 irreducible k-points) on 4 vCPUs (AMD EPYC), summing to 16 s.", "BoltzTraP2, band interpolation and Boltzmann transport (12 atoms, 4 bands, 3,775 irreducible k-points): 38 s on 32 vCPUs (AMD EPYC).", "Together these used 2.8 vCPU-hours."]}}